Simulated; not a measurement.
{"formula": "Ti4Ge3Si", "space_group": "P2_1/m", "property": "orbital make-up of the electronic states", "method": {"name": "r²SCAN, with Löwdin's projections of the states", "program": "our DFT code", "known_error": "In our tests on 61 crystals, our DFT code and VASP agreed within 0.05 eV on a centre and 1 point on a share nine times in ten, but another choice of orbitals often changes a share by 10 to 60% of itself, and typically moves a centre by 0.1 eV, or by 0.3 for an early metal's d and 0.7 for a metal's p."}, "notes": ["Our DFT code projects the states on free atoms' orbitals, made orthogonal by Löwdin's method, and our own script averages over energy, so counts and shares are approximate.", "A shell's centre is the mean energy of the middle 80% of its filled states, over all its element's atoms, and its marks are the means around their 10% and 90% points. Its count includes its share of the bonds, so a formally empty shell has one too.", "Energies are from the Fermi level, and states are counted down to −17 eV. A shell may have gaps between its marks, so its centre is a mean and needn't be a level. Weight in a distant band can pull a mark far out, and the centre too.", "Densities of states are of both spins, and are converged to about 5%, except beside narrow peaks and in dips. Those at the Fermi level are averaged over about 0.1 eV, so beside a steep edge they take in its tail.", "The rest of the states lies in shells that aren't named, such as most elements' outer s, or in no orbital, as between the atoms. Most metals' empty p shells aren't projected on, so their neighbours' counts and shares take in part of that weight."], "structure": {"cell": {"a": 5.078, "b": 3.701, "c": 13.306, "beta": 90.22}, "sites": [["Ti", "2e", 0.1244, 0.25, 0.3367], ["Ti", "2e", 0.1334, 0.25, 0.8349], ["Ti", "2e", 0.3629, 0.25, 0.5926], ["Ti", "2e", 0.3672, 0.25, 0.0892], ["Ge", "2e", 0.6518, 0.25, 0.7735], ["Ge", "2e", 0.8376, 0.25, 0.5248], ["Ge", "2e", 0.8414, 0.25, 0.0261], ["Si", "2e", 0.6491, 0.25, 0.2731]], "relaxed_in": "r²SCAN", "starting_structure": "an ordered model of a disordered alloy, made by putting other elements into a structure from the Materials Project or the Crystallography Open Database and relaxing it with the learned potential PET-OMat"}, "values": {"filled_shells": {"Ti 3d": {"electrons_per_atom": 3.1, "centre_eV": -1.98, "lower_mark_eV": -5.5, "upper_mark_eV": -0.4}, "Ge 4s": {"electrons_per_atom": 1.3, "centre_eV": -9.63, "lower_mark_eV": -12.0, "upper_mark_eV": -5.5}, "Ge 4p": {"electrons_per_atom": 3.0, "centre_eV": -3.9, "lower_mark_eV": -7.9, "upper_mark_eV": -1.7}, "Si 3p": {"electrons_per_atom": 3.0, "centre_eV": -3.87, "lower_mark_eV": -8.0, "upper_mark_eV": -1.7}}, "states_at_the_fermi_level_per_eV_per_atom": 0.22, "mean_states_per_eV_per_atom_in_ranges_from_the_fermi_level": {"−1.5 to 0 eV": 0.54, "−0.3 to 0 eV": 0.33, "0 to 0.3 eV": 0.33, "0 to 1.5 eV": 0.82}, "shares_at_the_fermi_level_percent": {"Ti 3d": 87, "Ge 4p": 6, "Si 3p": 2, "the rest": 5}, "states_at_the_fermi_level_per_eV_per_atom_of_its_element": {"Ti 3d": 0.39, "Ge 4s": 0.003, "Ge 4p": 0.037, "Si 3p": 0.036}}, "ground_state": {"method": "r²SCAN", "program": "our DFT code", "energy_above_hull_meV_per_atom": 32, "magnetic_order": "none"}, "notes_on_the_results": {"notes": ["Within 1.5 eV of the Fermi level the density of states, per eV and atom and averaged over about 0.1 eV, is highest (1.31) at +1.35 eV. Within 1.5 eV of the Fermi level it is lowest (0.20) at −0.05 eV."]}, "run_times": {"this_property": ["Our DFT code, r²SCAN single point with density of states (16 atoms, 210 k-points, 1,170-point k-mesh for the density of states): 74 s on 16 vCPUs (AMD EPYC)."]}}